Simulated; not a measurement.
{"material": "amorphous SiO₂/largely crystalline HfO₂ with an oxide layer of 75% Ca and 25% Sn", "family": "dipole layers between amorphous silica and largely crystalline hafnia", "design": {"dopant": "Sn", "codopant": "Ca", "share": 75}, "added_cations_1e14_per_cm2": {"Ca": 5.44, "Sn": 1.81}, "method": "Learned potentials made this structure. NEP89 quenched the two films, and PET-MAD relaxed them, and then, with every mass set to 25 u, melted the middle of the stack at 5000 K, held it at 3200 K for 4.5 ps, cooled it to 1400 K in 9 ps and then to 100 K, and relaxed it. r²SCAN at 500 eV (PAW, Γ point, dipole correction) then relaxed it for up to 12 steps, towards 0.12 eV/Å. Atoms tagged 0 stayed where the potentials put them, and those tagged 2 moved as one body. The undoped stacks' and crystalline oxides' values were calculated beforehand in the DFT code, with the same PAW files. A threshold shift is the vacuum step of a blank, which is the same stack with a layer of HfO₂, less this stack's.", "check_against_measurements": "This method missed its check: for six elements, differences between mean shifts were 0.32 V off, where 0.25 was allowed and predicting no change gives 0.44. That supports a large change's direction, and not its size. The other quantities are unchecked. No measured shift was compared for Ca. No measured shift was compared for Sn.", "limits": "There is no silicon channel, gate metal or fixed charge, and the layer was put at the interface by hand. The potentials have no explicit long-range electrostatics. PET-MAD's energies favour large dipoles more than r²SCAN's do, so it probably exaggerates differences between layers. The slab's free faces can set its gap. The melt's height is fixed by an assumed volume for each oxide, which the added thickness mostly repeats.", "note": "This is one small glass. Its step scatters from glass to glass by 0.6 to 1.2 V, depending on the layer, so only the mean of many is a prediction. A state's shares are as the DFT code divides it among the atoms, and another division would give other shares.", "zero_of_the_shifts": "The blank only adds HfO₂ to HfO₂, which should shift nothing, yet its vacuum step lies 0.26 ± 0.05 V from that of the stack with no layer, for an unknown cause. So the zero of these shifts is unsure by about that much, and those from the blank were mostly more negative than the measured ones.", "threshold_shift_of_all_cells_V": {"mean": -0.666, "standard_error": 0.08, "cells": 123, "mean_from_the_stack_with_no_layer": -0.394}, "r2SCAN": {"vacuum_step_hafnia_less_silica_eV": 0.784, "slab_gap_eV": 3.08, "highest_filled_state_shares": {"O": 0.94, "Si": 0.0, "Hf": 0.04, "Ca": 0.02, "Sn": 0.0}, "lowest_empty_state_shares": {"O": 0.63, "Si": 0.17, "Hf": 0.03, "Ca": 0.03, "Sn": 0.13}, "threshold_shift_V": -1.791, "largest_force_left_eV_per_angstrom": 0.094, "dopants": {"Ca": {"effective_coordination_number": 4.78, "oxygen_bond_angstrom": 2.326, "share_of_its_oxygens_on_Si": 0.28, "share_of_its_oxygens_on_Hf": 0.72}, "Sn": {"effective_coordination_number": 4.79, "oxygen_bond_angstrom": 2.026, "share_of_its_oxygens_on_Si": 0.22, "share_of_its_oxygens_on_Hf": 0.56}}, "Si_O_Si_bridges": 45, "oxygens_on_one_Si": 6, "O_O_bonds": 0}, "structure_from_the_learned_potentials": {"cell_angstrom": [10.5, 10.5, 29.0], "elements": "O Si O Si O O O O O O Si O Si O O O O Si O Si O O O Si O O Si O O O O Si Si Si O O Si O Si O O O O O O O Si Si Si O Si O Si Si O Si O O O O Si O Si Si O O O O O O Si O O Hf O O Hf Hf Hf Hf O Hf O O Hf O Hf Hf Hf Hf O Hf O O O Hf O O Hf Hf O O O O O O O O O O O Hf Hf O O O O O Hf O Hf Hf O Hf Hf O O O Hf O O O O O O O Hf O O O O O O O Ca O Ca Sn O O O O Ca O O O Ca Ca Sn Ca O O", "tags": "011100111010010010100100011001100000111000110001110100000111101111111011211212222112122221111221122112222122121211212221211211122221121111121211111111111111111111", "positions_angstrom": [[3.092, 1.121, 7.704], [1.038, 9.218, 10.756], [5.424, 5.716, 9.734], [5.891, 9.008, 11.024], [2.183, 6.984, 5.912], [3.866, 6.94, 7.953], [1.811, 2.118, 9.795], [0.126, 7.845, 10.398], [3.003, 1.135, 12.009], [9.058, 6.115, 8.622], [3.567, 10.103, 12.153], [5.565, 9.463, 7.545], [1.804, 0.98, 8.669], [0.538, 5.287, 10.321], [3.583, 2.873, 5.889], [0.832, 9.074, 6.551], [9.511, 1.61, 10.08], [8.568, 6.41, 7.111], [1.656, 10.042, 9.507], [7.041, 9.083, 8.107], [3.903, 4.361, 8.186], [10.413, 7.704, 13.666], [1.005, 6.893, 8.224], [4.42, 4.039, 6.672], [9.868, 6.897, 6.222], [5.245, 7.593, 11.493], [7.171, 2.118, 12.175], [9.535, 0.22, 5.543], [8.294, 2.97, 8.172], [0.55, 1.957, 12.187], [4.619, 9.982, 10.892], [8.001, 0.454, 6.075], [0.483, 0.132, 6.277], [3.167, 1.306, 6.098], [6.786, 10.088, 5.338], [8.024, 4.979, 6.488], [1.854, 5.209, 11.304], [7.511, 3.662, 12.691], [8.255, 4.803, 11.831], [7.524, 7.674, 7.353], [7.779, 2.079, 5.897], [0.487, 0.898, 7.724], [6.895, 8.905, 9.72], [8.238, 7.311, 17.306], [7.997, 10.326, 7.605], [5.934, 3.531, 6.879], [3.774, 6.914, 6.308], [8.365, 2.71, 9.738], [1.977, 2.2, 11.402], [2.261, 9.107, 11.826], [7.532, 3.424, 6.821], [4.885, 5.002, 12.266], [3.947, 5.738, 9.06], [5.308, 9.598, 5.948], [4.627, 8.132, 5.597], [0.841, 7.464, 6.7], [4.285, 0.281, 5.531], [7.034, 2.18, 10.527], [6.879, 9.463, 12.224], [10.278, 10.018, 11.483], [9.816, 1.076, 11.58], [4.343, 5.45, 5.844], [10.493, 6.495, 9.391], [5.628, 6.029, 11.316], [8.744, 4.102, 10.473], [1.484, 5.762, 12.799], [2.404, 3.722, 11.662], [2.942, 5.935, 10.33], [8.493, 1.204, 12.477], [1.712, 0.873, 5.466], [0.095, 6.112, 13.62], [5.798, 1.805, 12.88], [3.72, 3.137, 21.656], [0.799, 5.675, 17.121], [9.105, 2.629, 14.929], [8.921, 8.383, 23.61], [1.558, 8.392, 18.246], [10.218, 3.132, 23.238], [2.306, 8.385, 22.138], [4.97, 3.133, 23.24], [6.441, 10.133, 21.848], [6.342, 1.488, 18.2], [5.55, 8.429, 15.852], [8.97, 6.632, 21.653], [9.006, 10.364, 19.546], [8.92, 1.385, 23.61], [10.217, 6.632, 23.238], [10.219, 10.132, 23.239], [7.554, 1.383, 22.135], [1.331, 1.149, 18.272], [2.655, 8.244, 19.938], [3.604, 3.107, 19.536], [9.452, 5.535, 12.588], [8.97, 10.131, 21.653], [3.672, 8.386, 23.614], [4.892, 3.467, 13.627], [4.666, 4.675, 18.736], [3.671, 4.889, 23.614], [2.305, 4.886, 22.139], [3.796, 6.354, 19.455], [7.965, 2.689, 17.608], [0.862, 4.883, 23.661], [3.671, 1.386, 23.613], [8.921, 4.884, 23.611], [1.192, 6.635, 21.85], [5.076, 1.76, 19.667], [8.971, 3.133, 21.652], [6.114, 8.382, 23.658], [0.214, 1.41, 16.655], [6.443, 3.132, 21.85], [9.767, 4.705, 18.098], [4.969, 10.132, 23.24], [9.37, 7.957, 15.513], [8.004, 8.481, 19.838], [6.113, 1.382, 23.661], [7.749, 7.882, 14.231], [1.192, 3.133, 21.851], [1.192, 10.135, 21.85], [7.556, 4.883, 22.135], [7.73, 1.463, 19.983], [2.304, 1.384, 22.139], [8.825, 6.654, 19.308], [0.233, 9.781, 18.82], [7.554, 8.383, 22.135], [6.465, 8.543, 17.584], [2.502, 4.834, 20.095], [5.451, 10.228, 17.866], [3.72, 10.134, 21.655], [4.968, 6.632, 23.239], [6.441, 6.632, 21.848], [3.721, 6.636, 21.654], [7.91, 4.931, 19.978], [10.073, 5.641, 15.106], [0.863, 8.383, 23.662], [10.197, 1.701, 19.41], [2.42, 1.366, 20.056], [8.913, 3.24, 19.306], [2.583, 6.54, 17.854], [5.321, 7.589, 18.826], [0.863, 1.382, 23.662], [6.868, 0.424, 15.225], [6.113, 4.882, 23.66], [2.559, 10.09, 17.625], [0.187, 6.987, 19.048], [4.19, 0.587, 15.95], [9.52, 9.822, 15.302], [4.03, 10.125, 19.538], [8.782, 1.01, 16.0], [3.397, 2.667, 14.573], [2.583, 2.666, 17.838], [5.215, 2.276, 16.882], [1.818, 4.564, 15.991], [3.995, 4.14, 16.547], [7.27, 6.059, 11.531], [5.798, 4.33, 15.046], [8.018, 10.418, 17.742], [8.742, 8.102, 12.206], [1.004, 2.772, 15.018], [6.309, 9.31, 14.225], [7.941, 4.238, 15.818], [4.301, 9.828, 13.577], [0.623, 7.634, 16.53]]}, "structure_after_r2SCAN": {"cell_angstrom": [10.5, 10.5, 29.0], "elements": "O Si O Si O O O O O O Si O Si O O O O Si O Si O O O Si O O Si O O O O Si Si Si O O Si O Si O O O O O O O Si Si Si O Si O Si Si O Si O O O O Si O Si Si O O O O O O Si O O Hf O O Hf Hf Hf Hf O Hf O O Hf O Hf Hf Hf Hf O Hf O O O Hf O O Hf Hf O O O O O O O O O O O Hf Hf O O O O O Hf O Hf Hf O Hf Hf O O O Hf O O O O O O O Hf O O O O O O O Ca O Ca Sn O O O O Ca O O O Ca Ca Sn Ca O O", "tags": "011100111010010010100100011001100000111000110001110100000111101111111011211212222112122221111221122112222122121211212221211211122221121111121211111111111111111111", "positions_angstrom": [[3.092, 1.121, 7.704], [1.019, 9.254, 10.758], [5.441, 5.771, 9.687], [5.869, 9.114, 10.975], [2.183, 6.984, 5.912], [3.866, 6.94, 7.953], [1.807, 2.143, 9.762], [0.086, 7.905, 10.35], [2.96, 1.164, 11.963], [9.058, 6.115, 8.622], [3.55, 10.148, 12.083], [5.565, 9.463, 7.545], [1.804, 0.98, 8.669], [0.514, 5.336, 10.326], [3.583, 2.873, 5.889], [0.832, 9.074, 6.551], [9.517, 1.614, 10.047], [8.568, 6.41, 7.111], [1.652, 10.047, 9.489], [7.041, 9.083, 8.107], [3.903, 4.361, 8.186], [10.364, 7.867, 13.407], [1.005, 6.893, 8.224], [4.42, 4.039, 6.672], [9.868, 6.897, 6.222], [5.307, 7.672, 11.454], [7.103, 2.132, 12.12], [9.535, 0.22, 5.543], [8.294, 2.97, 8.172], [0.535, 2.037, 12.145], [4.56, 10.019, 10.777], [8.001, 0.454, 6.075], [0.483, 0.132, 6.277], [3.167, 1.306, 6.098], [6.786, 10.088, 5.338], [8.024, 4.979, 6.488], [1.841, 5.268, 11.294], [7.372, 3.711, 12.6], [8.254, 4.82, 11.833], [7.524, 7.674, 7.353], [7.779, 2.079, 5.897], [0.487, 0.898, 7.724], [6.918, 8.931, 9.705], [8.333, 7.882, 17.125], [7.997, 10.326, 7.605], [5.934, 3.531, 6.879], [3.774, 6.914, 6.308], [8.372, 2.716, 9.738], [1.965, 2.257, 11.375], [2.257, 9.123, 11.798], [7.532, 3.424, 6.821], [4.868, 5.107, 12.169], [3.947, 5.738, 9.06], [5.308, 9.598, 5.948], [4.627, 8.132, 5.597], [0.841, 7.464, 6.7], [4.285, 0.281, 5.531], [7.02, 2.177, 10.467], [6.856, 9.664, 12.117], [10.274, 10.08, 11.462], [9.814, 1.136, 11.569], [4.343, 5.45, 5.844], [10.479, 6.529, 9.391], [5.675, 6.113, 11.261], [8.765, 4.093, 10.492], [1.454, 5.859, 12.76], [2.379, 3.782, 11.607], [2.922, 5.973, 10.292], [8.486, 1.313, 12.45], [1.712, 0.873, 5.466], [0.068, 6.289, 13.557], [5.709, 1.868, 12.793], [3.732, 3.799, 21.457], [0.952, 6.221, 17.022], [9.092, 3.078, 14.812], [8.933, 9.045, 23.411], [1.613, 9.017, 18.044], [10.23, 3.794, 23.04], [2.318, 9.047, 21.939], [4.982, 3.795, 23.041], [6.453, 10.795, 21.649], [6.389, 2.156, 17.965], [5.582, 8.94, 15.854], [8.982, 7.294, 21.454], [9.069, 11.044, 19.34], [8.932, 2.047, 23.411], [10.229, 7.294, 23.039], [10.231, 10.794, 23.04], [7.566, 2.045, 21.936], [1.358, 1.754, 18.046], [2.716, 8.89, 19.718], [3.543, 3.761, 19.352], [9.439, 5.482, 12.661], [8.982, 10.794, 21.454], [3.684, 9.048, 23.415], [5.042, 3.677, 13.598], [4.64, 5.273, 18.514], [3.683, 5.551, 23.415], [2.317, 5.548, 21.94], [3.831, 6.979, 19.283], [7.806, 3.587, 17.59], [0.874, 5.545, 23.462], [3.683, 2.048, 23.414], [8.933, 5.546, 23.412], [1.204, 7.297, 21.65], [5.069, 2.475, 19.358], [8.983, 3.795, 21.453], [6.126, 9.044, 23.459], [0.343, 1.761, 16.328], [6.455, 3.794, 21.651], [9.922, 5.299, 18.05], [4.981, 10.794, 23.04], [9.423, 8.309, 15.336], [8.032, 9.136, 19.542], [6.125, 2.044, 23.462], [7.736, 8.089, 14.116], [1.204, 3.795, 21.652], [1.204, 10.797, 21.651], [7.568, 5.545, 21.936], [7.752, 2.08, 19.795], [2.316, 2.046, 21.94], [8.924, 7.279, 19.166], [0.313, 10.412, 18.66], [7.566, 9.045, 21.936], [6.585, 9.073, 17.573], [2.476, 5.498, 19.88], [5.64, 10.773, 17.835], [3.732, 10.796, 21.456], [4.98, 7.294, 23.04], [6.453, 7.294, 21.649], [3.733, 7.298, 21.455], [7.924, 5.617, 19.805], [10.057, 6.034, 15.094], [0.875, 9.045, 23.463], [10.204, 2.344, 19.106], [2.428, 1.998, 19.838], [8.914, 3.914, 19.189], [2.676, 7.196, 17.654], [5.44, 8.094, 18.742], [0.875, 2.044, 23.464], [6.996, 0.717, 14.967], [6.125, 5.544, 23.462], [2.659, 10.703, 17.436], [0.268, 7.64, 18.87], [4.319, 0.79, 15.844], [9.6, 10.15, 14.914], [4.065, 10.81, 19.363], [8.912, 1.335, 15.655], [3.402, 3.098, 14.405], [2.505, 3.356, 17.629], [5.253, 2.655, 16.497], [1.924, 5.202, 15.758], [4.068, 4.652, 16.35], [7.319, 6.105, 11.469], [5.874, 4.797, 14.884], [8.179, 11.166, 17.487], [8.647, 8.225, 12.057], [1.149, 3.308, 14.924], [6.351, 9.552, 14.139], [7.988, 4.767, 15.702], [4.332, 9.892, 13.466], [0.678, 8.144, 16.336]]}, "run_times": ["melt and quench of 2 cells with the learned potential PET-MAD, 64 runs (162 atoms): 1,901 to 6,134 s each on 4 vCPUs (AMD EPYC, Intel Xeon).", "r²SCAN relaxation, 128 runs (162 atoms): 123 to 1,045 s each on 16 vCPUs (AMD EPYC, Intel Xeon).", "HSE06 single point, 4 runs (162 atoms): 644 to 1,051 s each on 16 vCPUs (Intel Xeon)."]}